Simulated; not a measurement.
{"formula": "NaPuCl6", "space_group": "Fm-3m", "property": "effective masses", "method": {"name": "r²SCAN+rVV10 without spin–orbit coupling or phonons, as the bare bands' conductivity masses, averaged over each edge's carriers at 300 K", "program": "The DFT code and BoltzTraP2 26.3.1"}, "notes": ["The distance to the next band is the least at one k-point, among the states within 0.1 eV of the edge.", "The masses are averaged over magnetic domains.", "The moments are held in their order, which a real crystal may have lost at 300 K. Another order, even of nearly the same energy, can halve or double a heavy mass.", "Values are capped at 50 mₑ. A heavier mass is only rough, and the interpolation's noise can make it far too light.", "In reality an actinide's 5f bands are much changed by spin–orbit coupling and by correlation, which are left out, so the figures for any edge that is made of them are only a rough guide.", "The remaining notes are on the crystal's structure and ground state.", "A partly filled 5f shell has several states in r²SCAN, and a calculation can end in one that is up to 0.1 eV per atom above the lowest, with another gap and another ranking of the magnetic orders.", "r²SCAN puts the filled 5f levels of plutonium too high and the empty ones too low, so the real gap may be much wider than r²SCAN's, as it was by 1.5 to 2 eV in our tests of three dioxides.", "r²SCAN+rVV10 can choose the wrong magnetic order, or give one to a crystal that really has none."], "caution": "Some of these results are doubtful; see the notes after them.", "structure": {"cell": {"a": 10.535}, "sites": [["Na", "4a", 0, 0, 0], ["Pu", "4b", 0.5, 0.5, 0.5], ["Cl", "24e", 0.2619, 0, 0]], "relaxed_in": "r²SCAN+rVV10", "starting_structure": "a calculated one from the Alexandria database"}, "values": {"electron_mass_mₑ": "over 50", "electron_density_of_states_mass_mₑ": 18, "effective_density_of_conduction_states_at_300_K_per_cm3": 1.8e+21, "distance_to_the_next_conduction_band_of_its_spin_eV": 0.26, "hole_mass_mₑ": 12, "hole_density_of_states_mass_mₑ": 7.3, "effective_density_of_valence_states_at_300_K_per_cm3": 5e+20, "distance_to_the_next_valence_band_of_its_spin_eV": 0.0}, "ground_state": {"method": "r²SCAN+rVV10", "program": "dft", "energy_above_hull_meV_per_atom": 140, "magnetic_order": "antiferromagnetic", "kind_of_order_is_decided_in_this_method": false}, "notes_on_the_results": {"notes": ["Electrons: 59 mₑ in all directions. Their density-of-states mass, with all bands and valleys, is 17.5 mₑ. At the edge's own wavevector, the next band of its spin lies 0.26 eV higher. Among the states within 0.1 eV of the edge, that vertical distance is no smaller.", "The gap of these bands, 0.91 eV, is well under HSE06's, 2.02, so their edges may be other states than the real ones, or have other shapes.", "The magnetic cell is twice as large as the crystal's primitive cell. That folds the bands, so the next band can be the same one, brought from another wavevector.", "The remaining notes are on the crystal's structure and ground state.", "The ground state's moments on plutonium are the spins alone, without the orbital moments that spin–orbit coupling brings. The real moments on plutonium, and their order, may be quite different, or they may vanish.", "The magnetic order is undecided, since the lowest states are too close to rank with confidence. The spins lie 7.4 Å or more apart and hardly couple, so they would be paramagnetic at all but the lowest temperatures.", "A distortion to a lower symmetry shifts atoms by up to 0.02 Å, which is averaged out in the structure that is given."], "on_the_method": {"known_error": "We have no test on magnets or on bands as narrow as its electrons' and holes', whose masses depend strongly on the functional, and whose real carriers often hop as small polarons."}}, "run_times": {"this_property": ["r²SCAN+rVV10 single point with band energies, 5 runs (16 atoms, 64 k-points, spin-polarised): from 29 s (bands at 32 k-points) to 4.3 min (bands at 186 k-points) on 16 vCPUs, summing to 11 min.", "BoltzTraP2, band interpolation and Boltzmann transport (16 atoms, 26 bands, 178 irreducible k-points): 5 s on 4 vCPUs (AMD EPYC).", "Together these used 2.9 vCPU-hours."]}}